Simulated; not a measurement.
{"formula": "TaNi15Zn4", "space_group": "P4/mmm", "property": "relaxed structure and formation energy", "method": {"name": "r²SCAN", "program": "dft", "known_error": "On magnetic metals in our tests, it missed measured formation enthalpies by 0.08 eV per atom and volumes by 2% on average. Its competing phases and elements may have used any of our builds. Put on one zero, their energies agreed within 0.13 meV per atom in nine of ten, but about one magnetic run in fifty ended in another state."}, "notes": ["A learned potential took the relaxation's first steps, and DFT finished it. No distortion of lower symmetry was looked for, except any that an order of spins or orbitals brings, so the crystal may be unstable against one.", "The values with spin–orbit coupling rest on a further run, with no atom moved and the spins started along c. All the others leave it out.", "The hull is built from a list of measured and predicted phases of these elements, in the same method. Most of those were relaxed by a learned potential and then loosely by DFT, which in a few left the potential's cell as it was.", "In our tests the cohesive energies of 22 transition metals missed by 0.4 eV per atom on average, and a compound carries its elements' errors in proportion.", "The states at the Fermi level are averaged over about 0.1 eV.", "A label such as Ni1 counts that element's sites, in the structure's order.", "The formation energy is relative to bcc Ta, ferromagnetic fcc Ni and hcp Zn.", "Our list of phases has no other structure of this formula, so none was compared.", "r²SCAN can give a metal moments that are too large, or that the real one lacks, and can choose the wrong order."], "caution": "Some of these results are doubtful; see the notes after them.", "values": {"formation_energy_eV_per_atom": -0.167, "energy_above_hull_meV_per_atom": 16, "cohesive_energy_eV_per_atom": 4.35, "band_gap_eV": 0.0, "states_at_fermi_level_per_eV_per_atom": 0.55, "unenhanced_sommerfeld_coefficient_mJ_per_K2_per_mol_of_atoms": 1.31, "density_g_per_cm3": 9.8, "volume_Å3_per_atom": 11.21, "magnetic_order": "ferromagnetic", "kind_of_order_is_decided_in_this_method": false, "net_moment_μB_per_formula_unit": 5.21, "formation_energy_with_spin_orbit_eV_per_atom": -0.169, "band_gap_with_spin_orbit_eV": 0.0, "states_at_fermi_level_with_spin_orbit_per_eV_per_atom": 0.56, "dimensions_of_bonding": 3, "is_polar": false, "nearest_neighbours_Å": {"Ni–Zn": 2.48, "Ni–Ni": 2.49, "Ta–Ni": 2.52}, "neighbours": {"Ta": "12 Ni (4 at 2.52 and 8 at 2.55 Å) [cuboctahedron]", "Ni1": "4 Ta at 2.52 Å and 8 Ni at 2.55 Å [cuboctahedron]", "Ni2, Ni3 and Ni4": "8 Ni at 2.49 to 2.52 Å and 4 Zn at 2.49 to 2.52 Å [cuboctahedron]", "Ni5": "8 Ni (2 at 2.50, 4 at 2.52 and 2 at 2.55 Å), 2 Zn at 2.52 Å and 2 Ta at 2.55 Å [cuboctahedron]", "Ni6": "4 Zn (2 at 2.48 and 2 at 2.49 Å) and 8 Ni (4 at 2.50 and 4 at 2.52 Å) [cuboctahedron]", "Zn1 and Zn2": "12 Ni at 2.48 to 2.52 Å [cuboctahedron]"}, "shortest_distances_of_other_pairs_Å": {"Zn–Zn": 3.47, "Ta–Ta": 3.57, "Ta–Zn": 3.6}, "lowest_mixture_of_other_formulas": [{"formula": "TaNi6Zn", "space_group": "P4/mmm", "share_of_atoms": 0.4, "formation_energy_eV_per_atom": -0.268, "structure_is_by_analogy": true}, {"formula": "NiZn", "space_group": "P4/mmm", "share_of_atoms": 0.3, "formation_energy_eV_per_atom": -0.254, "structure_is_from": "the Materials Project"}, {"formula": "Ni", "share_of_atoms": 0.3}], "energy_above_that_mixture_meV_per_atom": 16}, "structure": {"cell": {"a": 3.567, "c": 17.621}, "sites": [["Ta", "1a", 0, 0, 0], ["Ni", "1c", 0.5, 0.5, 0], ["Ni", "2e", 0, 0.5, 0.5], ["Ni", "2h", 0.5, 0.5, 0.203], ["Ni", "2h", 0.5, 0.5, 0.4012], ["Ni", "4i", 0, 0.5, 0.1034], ["Ni", "4i", 0, 0.5, 0.3021], ["Zn", "2g", 0, 0, 0.2041], ["Zn", "2g", 0, 0, 0.4011]], "relaxed_in": "r²SCAN", "before_relaxation": {"source": "a calculated one from the Alexandria database", "space_group": "P4/mmm", "cell": {"a": 3.608, "c": 17.889}, "sites": [["Ta", "1a", 0, 0, 0], ["Ni", "1c", 0.5, 0.5, 0], ["Ni", "2e", 0, 0.5, 0.5], ["Ni", "2h", 0.5, 0.5, 0.2027], ["Ni", "2h", 0.5, 0.5, 0.4013], ["Ni", "4i", 0, 0.5, 0.1026], ["Ni", "4i", 0, 0.5, 0.302], ["Zn", "2g", 0, 0, 0.2037], ["Zn", "2g", 0, 0, 0.4008]]}}, "notes_on_the_results": {"notes": ["The relaxed crystal is itself among the listed phases, one from Alexandria.", "The magnetic order is undecided, since the lowest states are too close to rank with confidence."]}, "run_times": {"relaxation_and_ground_state": ["The learned potential PET-OMat, first guess at the structure, which DFT may not use (20 atoms): 11 s on 4 vCPUs (AMD EPYC).", "r²SCAN single point, 11 runs (20 atoms): from 17 s (144 k-points, light settings) to 40 s (144 k-points, spin-polarised, light settings) on 4 vCPUs, summing to 5.2 min.", "r²SCAN single point, 19 runs (spin-polarised): from 8 s (20 atoms, 196 k-points, light settings) to 2.5 min (40 atoms, 72 k-points, light settings) on 16 vCPUs, summing to 21 min.", "r²SCAN single point, 2 runs (40 atoms, spin-polarised, light settings): 73 s (81 k-points) and 2.3 min (72 k-points) on 32 vCPUs (Intel Xeon).", "r²SCAN relaxation (20 atoms, 256 k-points, spin-polarised, 5 steps): 25 s on 16 vCPUs (AMD EPYC).", "r²SCAN single point, with its SCF unconverged, 5 runs (40 atoms, spin-polarised, light settings): from 3.3 min (72 k-points) to 11 min (81 k-points) on 16 vCPUs, summing to 29 min.", "r²SCAN single point, 6 runs (40 atoms, spin-polarised, light settings): from 3.1 min to 29 min (both of those: 72 k-points) on 16 vCPUs, summing to 2.1 h.", "r²SCAN single point, 3 runs (40 atoms, 81 k-points, spin-polarised, light settings): 8.3 to 17 min each on 32 vCPUs, summing to 41 min.", "r²SCAN single point with band energies (20 atoms, 968 k-points, bands at 124 k-points, spin-polarised): 55 s on 16 vCPUs (AMD EPYC).", "r²SCAN single point with density of states (20 atoms, 98 k-points, 784-point k-mesh for the density of states, spin-polarised): 23 s on 16 vCPUs (AMD EPYC).", "r²SCAN+SOC single point with density of states (20 atoms, 98 k-points, 784-point k-mesh for the density of states): 3.9 min on 16 vCPUs (Intel Xeon).", "Together these used 72 vCPU-hours."]}}